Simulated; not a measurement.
{"formula": "BaMg3Ga2", "space_group": "C2/m", "property": "relaxed structure and formation energy", "method": {"name": "r²SCAN", "program": "dft", "known_error": "On alloys and other crystals with few anions or none in our tests, it missed measured formation enthalpies by 0.05 eV per atom and volumes by 1.5% on average. Its competing phases and elements may have used one too. Put on one zero, their energies agreed within 0.13 meV per atom in nine of ten, but about one magnetic run in fifty ended in another state."}, "notes": ["A learned potential took the relaxation's first steps, and DFT finished it. No distortion of lower symmetry was looked for, except any that an order of spins or orbitals brings, so the crystal may be unstable against one.", "The hull is built from a list of measured and predicted phases of these elements, in the same method. Most of those were relaxed by a learned potential and then loosely by DFT, which in a few left the potential's cell as it was.", "The states at the Fermi level are averaged over about 0.1 eV.", "A label such as Mg1 counts that element's sites, in the structure's order.", "The formation energy is relative to bcc Ba, hcp Mg and α-Ga.", "Our list of phases has no other structure of this formula, so none was compared."], "structure": {"cell": {"a": 16.972, "b": 4.605, "c": 8.611, "beta": 114.19}, "sites": [["Ba", "4i", 0.1534, 0, 0.0735], ["Mg", "4i", 0.037, 0, 0.3579], ["Mg", "4i", 0.3198, 0, 0.5574], ["Mg", "4i", 0.4079, 0, 0.3211], ["Ga", "4i", 0.1837, 0, 0.6701], ["Ga", "4i", 0.4811, 0, 0.8436]], "relaxed_in": "r²SCAN", "before_relaxation": {"source": "a calculated one from the Alexandria database", "space_group": "C2/m", "cell": {"a": 17.074, "b": 4.631, "c": 8.651, "beta": 114.34}, "sites": [["Ba", "4i", 0.153, 0, 0.0733], ["Mg", "4i", 0.0385, 0, 0.3603], ["Mg", "4i", 0.3189, 0, 0.5559], ["Mg", "4i", 0.407, 0, 0.3169], ["Ga", "4i", 0.1858, 0, 0.6766], ["Ga", "4i", 0.4796, 0, 0.8416]]}}, "values": {"formation_energy_eV_per_atom": -0.323, "energy_above_hull_meV_per_atom": 9, "cohesive_energy_eV_per_atom": 2.46, "band_gap_eV": 0.0, "states_at_fermi_level_per_eV_per_atom": 0.43, "unenhanced_sommerfeld_coefficient_mJ_per_K2_per_mol_of_atoms": 1.02, "density_g_per_cm3": 3.78, "volume_Å3_per_atom": 25.58, "magnetic_order": "none", "dimensions_of_bonding": 3, "is_polar": false, "nearest_neighbours_Å": {"Ga–Ga": 2.5, "Mg–Ga": 2.78, "Ba–Ga": 3.51}, "neighbours": {"Ba": "7 Ga at 3.51 to 3.71 Å and 8 Mg at 3.72 to 3.96 Å", "Mg1": "3 Ga at 2.82 Å, 7 Mg at 3.10 to 3.42 Å and 2 Ba at 3.72 and 3.79 Å [1 more Ga at 3.65 Å]", "Mg2": "4 Ga (1 at 2.84, 1 at 2.85 and 2 at 3.01 Å), 5 Mg (1 at 2.98, 2 at 3.16 and 2 at 3.21 Å) and 3 Ba (2 at 3.80 and 1 at 3.96 Å)", "Mg3": "3 Ga (1 at 2.78 and 2 at 2.80 Å), 6 Mg at 2.98 to 3.42 Å and 3 Ba (2 at 3.88 and 1 at 3.96 Å)", "Ga1": "6 Mg at 2.80 to 3.01 Å and 3 Ba (2 at 3.58 and 1 at 3.71 Å) [1 more Mg at 3.65 Å]", "Ga2": "1 Ga at 2.50 Å, 4 Mg (1 at 2.78, 2 at 2.82 and 1 at 2.84 Å) and 4 Ba (2 at 3.51 and 2 at 3.61 Å)"}, "lowest_mixture_of_other_formulas": [{"formula": "BaMg2Ga2", "space_group": "I4/mmm", "share_of_atoms": 0.556, "formation_energy_eV_per_atom": -0.389, "structure_is_from": "OQMD"}, {"formula": "BaMg5Ga2", "space_group": "Immm", "share_of_atoms": 0.444, "formation_energy_eV_per_atom": -0.261, "structure_is_from": "OQMD"}], "energy_above_that_mixture_meV_per_atom": 9}, "notes_on_the_results": {"notes": ["The relaxed crystal is itself among the listed phases, one from Alexandria.", "No lower state came from starting with parallel or opposed spins."]}, "run_times": {"relaxation_and_ground_state": ["The learned potential PET-MAD, first guess at the structure, which DFT may not use (12 atoms): 13 s on 4 vCPUs (AMD EPYC).", "r²SCAN single point, 4 runs (12 atoms): from 11 s (108 k-points, light settings) to 29 s (36 k-points, spin-polarised) on 4 vCPUs (AMD EPYC), summing to 69 s.", "r²SCAN single point, 8 runs: from 9 s (12 atoms, 108 k-points, spin-polarised, light settings) to 23 s (24 atoms, 60 k-points, spin-polarised, light settings) on 16 vCPUs (AMD EPYC), summing to 1.9 min.", "r²SCAN relaxation, 2 runs (12 atoms, 4 steps): 14 s (135 k-points) and 20 s (324 k-points) on 16 vCPUs (AMD EPYC).", "r²SCAN single point with band energies (12 atoms, 160 k-points, bands at 214 k-points): 19 s on 16 vCPUs (AMD EPYC).", "Together these used 51 vCPU-minutes."]}}